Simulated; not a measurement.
{"material": "amorphous As₂₆Ge₆In₆Se₆₂", "family": "selector and phase-change alloys", "design": {"base": "Se", "second": "In", "second_percent": 6, "third": "Ge", "third_percent": 6, "fourth": "As", "fourth_percent": 26}, "nominal_atomic_percent": {"As": 26.0, "Ge": 6.0, "In": 6.0, "Se": 62.0}, "method": "One cell of this glass, which learned potentials quenched from the melt and DFT then relaxed. One cell's values scatter about the glass's. The melts were cooled under a load, which was chosen to bring six trial glasses near their measured densities. So fast a quench leaves more disorder than a real glass has, and the composition may really crystallise or unmix. VASP then calculated the cells in r²SCAN+rVV10 at one k-point, without spin. A cell counts as relaxed if no force is over 0.15 eV/Å. A learned potential proposes how the ions follow a strain or a field, and directions in which it slides are pinned. That can leave one cell's modulus a fifth too high. The moduli are Voigt's averages, an upper bound. Neighbours are counted within 0.4 Å of the sum of their covalent radii but not across four-membered rings, and their means are over the atoms. The mean bond length averages each kind of bond's median. The formation energy is from the elements' crystals and molecules, whose runs had their own cutoff and k-meshes, with no correction. The electrons' responses are plain r²SCAN's. The spectrum is of independent electrons on a finer mesh, with the empty bands raised by HSE06's shift. Tauc's line is fitted where α is 100,000 to 400,000 per cm. The index is at 1550 nm, from that spectrum alone. The index leaves out the defects' absorption, below the Tauc gap or under 0.25 eV in r²SCAN. A nearly gapless cell's index can be a fifth from the others'.", "check_against_measurements": {"summary": "Against measurements on chalcogenide films and glasses, this method's mean error, and its root-mean-square error in a change, were: density 3% low and 4% (32 cases, and 1 with no value); Young's modulus 14% low and 20% (32 cases); index 7% high and 11% (18 cases); dielectric constant κ 4% high and 24% (8 cases, and 2 with no value); Tauc gap 22% low and 29% (27 cases). Over amorphous materials of all sorts, they were 1% high and 2% for 50 bond lengths, and 1% high and 13% for 53 coordination numbers. Between like materials the Tauc gap did no better than predicting no change. There were too few cases to judge dielectric constant κ. No formation energy or thermal conductivity was compared.", "properties": {"density": {"bar": "met", "least_change_taken_as_resolved": "10%"}, "Young's modulus": {"bar": "missed, with an error in a change of 20%, against a bar of 13% and 44% for predicting no change", "least_change_taken_as_resolved": "22%"}, "refractive index": {"bar": "missed, with an error in a change of 11%, against a bar of 3.5% and 22% for predicting no change", "least_change_taken_as_resolved": "13%"}, "mean bond length": {"bar": "missed, with an error in a change of 2.7% among films, against a bar of 2% and 22% for predicting no change", "least_change_taken_as_resolved": "4%"}, "mean coordination number": {"bar": "missed, with an error in a change of 13% (15% among films), against a bar of 10% and 69% for predicting no change", "least_change_taken_as_resolved": "17%"}}, "failed": {"Tauc gap, between like materials": "an error in a change of 29%, against a bar of 9% and 24% for predicting no change"}}, "atoms_in_the_cell": {"As": 26, "Ge": 6, "In": 6, "Se": 62}, "density_g_per_cm3": 4.632, "youngs_modulus_gpa": 14.246, "mean_coordination": 2.66, "mean_bond_length_angstrom": 2.469, "formation_energy_ev_per_atom": -0.153, "bulk_modulus_gpa": 14.343, "shear_modulus_gpa": 5.338, "failures": [], "structure_from_the_learned_potential": {"cubic_cell_side_angstrom": 14.205, "positions_angstrom": {"As": [[10.514, 3.513, 5.487], [0.141, 4.922, 9.26], [0.018, 14.176, 13.516], [1.963, 1.257, 6.897], [11.065, 7.06, 2.089], [6.603, 7.563, 2.945], [12.43, 10.083, 3.677], [7.384, 12.111, 9.035], [13.811, 12.816, 7.161], [7.301, 0.17, 0.459], [2.481, 1.348, 11.695], [5.873, 1.742, 10.456], [6.72, 10.058, 6.391], [1.999, 3.72, 4.207], [6.395, 5.246, 10.497], [11.163, 5.829, 8.855], [12.358, 1.354, 7.741], [6.786, 2.966, 5.306], [1.547, 8.353, 9.07], [10.34, 12.864, 2.458], [10.384, 5.171, 13.528], [4.501, 12.525, 13.039], [3.141, 12.865, 4.018], [6.954, 13.652, 5.576], [3.061, 6.766, 0.944], [1.249, 3.488, 14.131]], "Ge": [[11.11, 14.075, 13.782], [14.193, 10.852, 12.17], [1.67, 10.364, 6.26], [8.459, 7.857, 9.864], [2.945, 11.439, 9.655], [0.477, 0.938, 4.826]], "In": [[4.698, 4.465, 13.399], [9.039, 1.538, 8.481], [12.607, 8.108, 11.741], [4.943, 10.328, 1.493], [7.663, 7.657, 13.345], [7.289, 6.283, 6.372]], "Se": [[12.022, 5.09, 1.11], [6.933, 12.401, 13.302], [1.711, 6.088, 4.34], [8.254, 5.401, 0.43], [5.356, 6.789, 12.186], [7.977, 8.427, 4.944], [5.403, 4.978, 5.242], [3.567, 9.215, 10.058], [12.983, 13.523, 4.972], [4.646, 12.8, 10.591], [6.751, 3.271, 12.218], [10.553, 7.555, 13.314], [7.958, 9.496, 11.432], [12.465, 14.041, 11.85], [10.512, 8.177, 8.716], [12.046, 6.309, 4.171], [3.103, 11.974, 7.317], [3.289, 2.074, 13.924], [13.61, 10.449, 7.028], [8.715, 5.662, 10.807], [1.015, 6.261, 2.13], [0.85, 12.234, 10.392], [8.706, 11.212, 7.143], [13.866, 3.048, 4.137], [1.787, 0.325, 2.935], [6.847, 2.982, 8.664], [4.454, 12.832, 2.021], [4.603, 5.098, 1.711], [11.812, 13.263, 8.384], [8.862, 13.667, 10.057], [12.818, 5.584, 11.071], [7.415, 9.237, 1.355], [0.419, 1.418, 8.737], [5.254, 1.113, 4.927], [9.576, 1.331, 5.884], [2.098, 5.545, 13.184], [7.597, 2.813, 3.068], [0.81, 8.674, 12.509], [9.215, 1.294, 13.687], [5.999, 13.672, 7.782], [6.468, 7.436, 8.597], [11.769, 8.344, 5.283], [11.985, 10.574, 11.379], [0.37, 11.911, 0.05], [2.357, 8.184, 6.774], [1.83, 10.782, 3.914], [12.759, 0.855, 1.011], [2.357, 3.595, 6.587], [9.331, 4.84, 7.152], [4.477, 8.561, 3.367], [0.584, 2.873, 11.879], [2.214, 6.117, 9.556], [6.0, 11.54, 4.666], [3.707, 2.772, 10.172], [10.565, 11.897, 0.255], [10.107, 10.833, 3.701], [12.679, 8.825, 1.683], [13.189, 6.207, 7.562], [7.955, 13.244, 2.49], [11.263, 2.556, 9.475], [4.057, 10.198, 13.269], [9.304, 4.35, 3.532]]}}, "structure_relaxed_by_dft": {"cubic_cell_side_angstrom": 14.189, "positions_angstrom": {"As": [[10.466, 3.482, 5.366], [0.371, 4.731, 9.354], [0.064, 14.148, 13.73], [2.028, 1.258, 6.905], [11.036, 7.026, 2.088], [6.624, 7.444, 2.934], [12.492, 10.089, 3.553], [7.456, 12.186, 8.995], [13.78, 12.811, 7.404], [7.227, 0.165, 0.53], [2.482, 1.404, 11.804], [5.779, 1.741, 10.347], [6.919, 10.075, 6.429], [2.035, 3.769, 4.218], [6.381, 5.29, 10.342], [11.328, 5.406, 8.982], [12.282, 1.413, 7.688], [6.692, 2.917, 5.245], [1.497, 8.28, 8.987], [10.242, 12.845, 2.564], [10.341, 5.052, 13.476], [4.398, 12.468, 13.004], [3.122, 12.803, 3.997], [6.904, 13.591, 5.532], [3.167, 6.933, 0.967], [1.365, 3.615, 0.044]], "Ge": [[11.105, 14.064, 13.925], [13.941, 10.893, 12.131], [1.594, 10.368, 6.248], [8.623, 7.814, 9.859], [2.789, 11.492, 9.647], [0.532, 0.952, 4.872]], "In": [[4.846, 4.578, 13.362], [8.942, 1.674, 8.416], [12.144, 8.305, 11.232], [5.013, 10.264, 1.466], [7.73, 7.624, 13.287], [7.362, 6.244, 6.336]], "Se": [[11.974, 5.041, 1.081], [6.826, 12.408, 13.294], [1.717, 6.137, 4.376], [8.192, 5.31, 0.376], [5.402, 6.859, 12.075], [8.077, 8.397, 4.955], [5.411, 5.028, 5.197], [3.413, 9.276, 10.061], [13.023, 13.555, 5.163], [4.625, 12.712, 10.548], [6.747, 3.221, 12.082], [10.531, 7.448, 13.197], [8.047, 9.488, 11.367], [12.512, 14.174, 12.023], [10.752, 8.064, 8.806], [12.129, 6.284, 4.097], [2.928, 12.054, 7.306], [3.401, 2.214, 13.982], [13.519, 10.436, 7.075], [8.718, 5.583, 10.763], [1.105, 6.421, 2.157], [0.721, 12.344, 10.431], [8.832, 11.452, 7.055], [13.897, 3.062, 4.195], [1.779, 0.32, 2.947], [6.674, 3.008, 8.517], [4.425, 12.751, 2.0], [4.745, 5.258, 1.697], [11.697, 13.357, 8.469], [8.776, 13.853, 10.089], [12.934, 5.559, 11.005], [7.46, 9.141, 1.342], [0.369, 1.407, 8.675], [5.153, 1.042, 4.858], [9.527, 1.301, 5.855], [2.186, 5.641, 13.213], [7.528, 2.772, 3.011], [0.408, 8.649, 12.153], [9.186, 1.277, 13.838], [5.948, 13.645, 7.759], [6.599, 7.439, 8.585], [12.217, 8.34, 5.256], [11.667, 10.863, 11.511], [0.312, 11.794, 0.074], [2.441, 8.239, 6.735], [1.78, 10.741, 3.889], [12.728, 0.781, 1.241], [2.446, 3.603, 6.601], [9.405, 4.789, 7.1], [4.508, 8.487, 3.36], [0.573, 2.891, 12.044], [2.353, 6.119, 9.53], [5.959, 11.419, 4.699], [3.597, 2.812, 10.189], [10.549, 11.872, 0.362], [10.135, 10.761, 3.765], [12.583, 8.832, 1.552], [13.24, 5.576, 7.497], [7.818, 13.062, 2.486], [11.212, 2.602, 9.529], [4.072, 10.108, 13.239], [9.176, 4.369, 3.462]]}}, "run_times": ["melt and quench on a learned NEP in LAMMPS, and an anneal on PET-MAD-S 1.6, 6 runs (100 atoms): 750 to 812 s each on 4 vCPUs (Intel Xeon).", "r²SCAN+rVV10 relaxation in VASP, 6 runs (100 atoms): 563 to 3,351 s each on 16 vCPUs (AMD EPYC, Intel Xeon).", "r²SCAN response to a field in VASP, 2 runs (100 atoms): 2,468 to 2,662 s each on 16 vCPUs (AMD EPYC, Intel Xeon).", "r²SCAN+rVV10 force constants in VASP, 2 runs (100 atoms): 611 to 678 s each on 16 vCPUs (AMD EPYC).", "r²SCAN+rVV10 elastic constants in VASP, 6 runs (100 atoms): 860 to 1,310 s each on 16 vCPUs (AMD EPYC, Intel Xeon).", "HSE06 levels in VASP, 4 runs (100 atoms): 221 to 290 s each on 16 vCPUs (AMD EPYC).", "r²SCAN optical spectrum in VASP, 4 runs (100 atoms): 535 to 1,130 s each on 16 vCPUs (AMD EPYC, Intel Xeon).", "r²SCAN response to a field in VASP, with no result, 2 runs: 101 to 204 s each on 16 vCPUs (AMD EPYC)."]}